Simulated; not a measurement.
{"formula": "YCu3S3", "space_group": "P-31m", "property": "Seebeck coefficient against doping and temperature", "of": {"carriers": "holes"}, "method": {"name": "Boltzmann equation at a constant relaxation time, on r²SCAN's bands with spin–orbit coupling", "program": "The DFT code and BoltzTraP2 26.3.1", "known_error": "In our only tests with gaps over 1 eV in r²SCAN, on three oxides and TiCoSb, whose gaps reach 2.2 eV, it fell short of all 14 measured coefficients, typically by a third."}, "notes": ["BoltzTraP2 interpolated the bands from 177 k-points that symmetry leaves distinct, and misses further points near the edges by about 3 meV.", "Each mass is that of one parabolic band with as many holes and the same conductivity or Seebeck coefficient.", "The values without an axis are for grains of all orientations side by side.", "While one sign of carrier conducts, the coefficient depends on how the relaxation time changes with energy, and not on its length. The second set of values has scattering in proportion to the density of states, which in doped crystals missed measurements by more, nearly always falling short, and sometimes had the wrong sign.", "Doping only moves the Fermi level in the static crystal's bands, which is crude at 10²¹ per cm³. Phonon drag and polarons are left out, and whether the crystal can be so doped or so heated isn't calculated.", "The remaining notes are on the crystal's structure and ground state.", "r²SCAN puts Cu's and Ag's filled d levels too high, so such a compound's gap is typically 0.6 to 1.1 eV too narrow, and can close."], "caution": "Some of these results are doubtful; see the notes after them.", "structure": {"cell": {"a": 6.649, "c": 6.37}, "sites": [["Y", "2c", "1/3", "2/3", 0], ["Cu", "6k", 0.3399, 0, 0.3704], ["S", "6k", 0.3308, 0, 0.7475]], "relaxed_in": "r²SCAN", "starting_structure": "a guess, made by putting other elements into another crystal's structure, and relaxing or resizing it with learned potentials"}, "values": {"net_doping_per_cm3": [1e+18, 1e+19, 1e+20, 1e+21], "seebeck_coefficient_microvolt_per_K": {"300 K": [519, 323, 145, 71], "600 K": [635, 438, 251, 117], "900 K": [708, 511, 318, 150]}, "seebeck_coefficient_with_scattering_by_density_of_states_microvolt_per_K": {"300 K": [448, 256, 87, 26], "600 K": [547, 349, 162, 42], "900 K": [613, 415, 223, 68]}, "seebeck_coefficient_by_axis_microvolt_per_K": {"a": {"300 K": [517, 321, 141, 68], "600 K": [628, 430, 243, 113], "900 K": [701, 504, 311, 147]}, "c": {"300 K": [528, 333, 164, 78], "600 K": [666, 468, 281, 126], "900 K": [732, 535, 340, 160]}}, "conductivity_over_relaxation_time_1e18_per_ohm_m_s": {"300 K": [0.04, 0.39, 3.7, 26], "600 K": [0.033, 0.33, 3.1, 25], "900 K": [0.027, 0.27, 2.6, 22]}, "conductivity_over_relaxation_time_by_axis_1e18_per_ohm_m_s": {"a": {"300 K": [0.049, 0.49, 4.6, 28], "600 K": [0.039, 0.39, 3.7, 27], "900 K": [0.031, 0.31, 3.0, 24]}, "c": {"300 K": [0.02, 0.2, 2.0, 21], "600 K": [0.02, 0.2, 2.0, 20], "900 K": [0.019, 0.19, 1.8, 17]}}, "undoped_seebeck_coefficient_microvolt_per_K": {"900 K": 128}, "undoped_seebeck_coefficient_with_scattering_by_density_of_states_microvolt_per_K": {"900 K": 499}, "undoped_seebeck_coefficient_by_axis_microvolt_per_K": {"a": {"900 K": 96}, "c": {"900 K": 246}}, "undoped_conductivity_over_relaxation_time_1e18_per_ohm_m_s": {"900 K": 0.001}, "undoped_conductivity_over_relaxation_time_by_axis_1e18_per_ohm_m_s": {"a": {"900 K": 0.0012}, "c": {"900 K": 0.00066}}, "undoped_carriers_of_each_sign_per_cm3": {"900 K": 2.2e+16}, "fermi_level_below_the_valence_band_top_eV": {"300 K": [-0.09, -0.02, 0.06, 0.21], "600 K": [-0.24, -0.12, 0.01, 0.19], "900 K": [-0.43, -0.25, -0.07, 0.16]}, "conductivity_mass_in_electron_masses": {"300 K": [0.71, 0.71, 0.75, 1.1], "600 K": [0.86, 0.86, 0.9, 1.1], "900 K": [1.0, 1.1, 1.1, 1.3]}, "seebeck_mass_in_electron_masses": {"300 K": [1.2, 1.2, 1.3, 2.4], "600 K": [1.5, 1.5, 1.6, 2.2], "900 K": [1.8, 1.8, 1.8, 2.0]}, "highest_power_factor_over_relaxation_time_1e10_W_per_m_K2_s": {"300 K": 13, "600 K": 34, "900 K": 49}, "doping_at_that_power_factor_per_cm3": {"300 K": 1e+21, "600 K": 1e+21, "900 K": 1e+21}, "seebeck_coefficient_at_that_power_factor_microvolt_per_K": {"300 K": 71, "600 K": 117, "900 K": 153}, "with_a_coefficient_of_at_least_100_microvolt_per_K": {"highest_power_factor_over_relaxation_time_1e10_W_per_m_K2_s": {"300 K": 7.9}, "doping_at_that_power_factor_per_cm3": {"300 K": 1e+20}, "seebeck_coefficient_at_that_power_factor_microvolt_per_K": {"300 K": 135}}, "gap_of_these_bands_eV": 1.53}, "ground_state": {"method": "r²SCAN", "program": "dft", "energy_above_hull_meV_per_atom": 0, "magnetic_order": "none"}, "notes_on_the_results": {"notes": ["The bands have a gap of 1.53 eV, against a gap of 1.54 eV without spin–orbit coupling.", "Within 0.3 eV of their top, the valence bands have maxima at Γ (one valley, shared by 2 bands) and at a point near k = (0.08, 0, 0) (one valley, 0.19 eV lower). Here k is in the reciprocal axes of the conventional cell. Valleys with a barrier of under 15 meV between them count as one.", "The undoped values hang on the gap, and the coefficient above all on the assumption that electrons and holes have the same relaxation time. At 900 K they hold only for a perfect crystal, since a real one's defects can outnumber so few carriers. At 300 and 600 K the gap is too wide for the sums to give them.", "The highest power factor is sought among the dopings of 10¹⁷ to 10²¹ per cm³ that give the coefficient the carriers' own sign, and leave the Fermi level within 0.5 eV of the gap. At 300 and 600 K it is still rising at one of those limits. At 300 K its coefficient is under 100 μV/K in size, so the carriers' own conduction of heat would leave a poor thermoelectric."]}, "run_times": {"this_property": ["r²SCAN+SOC single point with band energies, 3 runs (14 atoms, 4×4×4 k-mesh): from 24 s (bands at 35 k-points) to 32 s (bands at 149 k-points) on 16 vCPUs, summing to 82 s.", "BoltzTraP2, band interpolation and Boltzmann transport (14 atoms, 13 bands, 177 irreducible k-points): 5 s on 4 vCPUs (Intel Xeon).", "BoltzTraP2, band interpolation and search for valleys (14 atoms, 13 bands, 177 irreducible k-points): 2 s on 4 vCPUs (Intel Xeon).", "Together these used 22 vCPU-minutes."]}}